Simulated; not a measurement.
{"film": "amorphous In–Zn oxide (In:Zn = 5:1)", "defect": "one added H", "method": "Plane-wave PAW DFT in VASP 6.6.1, with the potentials In_d, Ga_d_GW, Zn, O and H, at 450 eV, in a periodic amorphous cell of about 72 metal atoms, made self-consistent at the one k-point (¼, ¼, ¼). Each run begins with a rough one in PBEsol, which in a charged cell gives a BRMIX warning, as it starts from neutral atoms. Every run is a single point at a structure that r²SCAN relaxed in our DFT code, in a cell that a learned potential had quenched. A defect's structure is a minimum from a search about one site. It needn't be the lowest there, nor its charge the stable one. The cell has one defect for about 100 O, and a uniform background cancels any charge. Its O are matched to the perfect film's by the least movement, which also names any vacant site, and a distance from the defect is from the nearest of that site and its H. r²SCAN and LAK are meta-GGAs, and HSE06 is a screened hybrid. A shift is a core electron's binding energy, as XPS sees it, less its element's mean in the perfect cell. An initial-state shift has no hole, and is that of the depth of r²SCAN's 1s level, for the metals too. A shift with the hole comes from the cost in total energy of taking an electron from one atom's O 1s, In 3d, Ga 2p or Zn 2p shell and out of the cell, while the valence electrons relax, without spin, and the atoms and the other core electrons are held. That cost less the 1s level's depth is set against its mean over eight O, or two atoms of that metal, drawn at random from the perfect cell, and the difference is added to the initial-state shift. A defect's cell is aligned with the perfect one on the levels of the half of the atoms that lie furthest from the defect. The atoms described are any hydroxyl's O, the nearest metal to any H on metal and, where electrons are trapped, the nearby metal or pair of metals whose spheres gain most s electrons in r²SCAN. Beside an H, those must also match the metals that hold the electrons in our DFT code. If that leaves no O or no metal, the most changed one is added, which is that within 4 Å whose 1s level the defect moves most, up or down. In, Ga and Zn count as bonded to O within 2.65, 2.35 and 2.5 Å, and to H within 2.45, 2.2 and 2.25, and H to O within 1.3.", "film's_making": "The film is modelled by 7 cubic, periodic and stoichiometric cells of 174 atoms, with no surface and no hydrogen of their own. A learned potential cooled each from a melt, at 30 K/ps from 1,900 to 700 K, at no pressure. Most compositions were cooled more slowly, but those like this one then tend to crystallise. 1 more of this film's cells was dropped for beginning to crystallise. r²SCAN relaxed the cells to zero pressure, though a cube keeps a shear stress of about 1 GPa, and aged them: it put a vacancy (neutral, and +2) or a proton at each O, or a hydride beside each metal atom, relaxed, undid that and relaxed again, and kept any form that was over 0.04 eV lower with no O–O or metal–metal bond. A wider search can still find lower ones. A sputtered or ALD film isn't made so, and its structure may differ.", "known_errors": "An initial-state shift can have the wrong sign beside a defect: in our first 450 or so defects, r²SCAN's hole added 0.4 to 1.0 eV at a hydroxyl, and took 0.3 to 1.0 eV from a metal with trapped electrons, 0.2 ± 0.1 from a hydride's metal and 0.1 ± 0.2 from an O beside a vacancy. Beside a charged defect that was alone, with no free carriers, the shifts would be roughly 0.2 eV higher for each positive charge and lower for each negative one, which can be 100% of them, and that isn't added. The few drawn atoms leave the zero of the shifts with a hole unsure by about 0.04 eV, or 8% of a shift of 0.5 eV. In five defects' cells, a cutoff of 600 eV or four k-points moved r²SCAN's shifts by at most 0.01 eV, or 2% of their mean size. Between gases, such shifts were within about 5% of those of PySCF with all electrons, though each metal had only two or three gases. No larger cell was tried, and no second code has repeated a film.", "lab_check": "Against hydroxyls' measured O 1s shifts in eight crystalline hydroxides and oxyhydroxides, r²SCAN's were 14% (0.16 eV) off on average, mostly too small, which passes our bar of 25%. LAK's and HSE06's were 12% off. In amorphous InGaZnO₄, ZnGa₂O₄ and ZnAl₂O₄, seven separations of O 1s from a metal's line, less the same in that metal's own oxide, were 92% (0.23 eV) off in r²SCAN, which misses that bar, though the sources themselves scatter by 0.1 to 0.3 eV. The shifts of metal–metal bonds in GaSe and InSe had the right sign and were 33% too small, but are too few for a test. No shift at a vacancy or a hydride was checked.", "series": "XPS shifts: added H atoms in amorphous In–Zn oxide (In:Zn = 5:1)", "cell": {"name": "cell 5, site 143", "atoms_with_no_defect": "In60 Zn12 O102", "side_Å": 13.24, "film's_density_g/cm³": 6.63}, "charge": "−1", "hydrogen_is": "a hydroxyl", "atoms_within_4_Å_of_the_defect_or_described_below,_by_their_numbers_in_this_cell,_xyz_in_Å": "H 174: 0.00 0.00 0.00; O 92: -0.78 -0.16 -0.60; O 98: 1.27 0.01 0.90; Zn 67: 2.10 -1.35 -0.29; Zn 60: -2.44 -0.71 0.39; In 15: 1.59 2.05 0.63; O 143: 0.65 -2.32 -1.22; In 3: 0.21 -0.99 2.53; Zn 71: -0.07 -1.02 -2.61; In 48: -1.70 1.22 -1.86; O 127: -1.83 -0.59 2.17; O 131: 0.21 0.99 -2.96; O 155: -3.26 0.93 -0.34; O 163: 0.18 -2.95 1.73; In 38: -0.73 -3.48 -0.05; O 102: -2.02 -0.61 -2.92; O 172: 3.27 -0.20 -1.53; O 75: -2.70 -2.58 -0.27; In 34: 2.36 1.36 -2.74; O 74: 0.06 0.78 3.79; O 137: 2.21 2.94 -1.24; O 140: -1.79 2.78 2.08; In 27: -0.55 3.96 0.60", "about_this_form": ["In r²SCAN this form's highest filled level lies over the conduction edge or within 0.3 eV of it, so in a larger cell the band may take its electrons.", "Its H is bonded as at charge +1, and metals nearby trap the two further electrons. Except in Ga-rich films with no In, such forms nearly always lie over their site's form at +1 in HSE06, even with the Fermi level at the conduction edge."], "atoms": [{"line": "O 1s of atom 92", "is": "a hydroxyl's O", "neighbours_(and_how_many_O_each_metal_has)": "Zn at 2.01 Å (4 O), In at 2.08 Å (5 O), Zn at 2.30 Å (5 O); H at 1.000 Å", "from_the_defect_Å": 1.0, "in_the_perfect_film": "In at 2.08 Å (5 O), In at 2.11 Å (5 O), In at 2.14 Å (5 O)", "moved_from_there_Å": 2.77, "initial-state_shift_in_r²SCAN_eV": -0.17, "of_which_the_change_from_the_perfect_film_eV": 0.02, "shift_with_the_hole_eV": {"r²SCAN": 0.43, "LAK": 0.49, "HSE06": 0.37}}, {"line": "In 3d of atom 27", "is": "a metal with a share of the trapped electrons", "neighbours": "O at 2.11, 2.14, 2.19 and 2.27 Å; nearest metal In at 2.87 Å", "from_the_defect_Å": 4.05, "in_the_perfect_film": "O at 2.06, 2.08, 2.11, 2.13 and 2.21 Å; nearest metal In at 3.16 Å", "moved_from_there_Å": 0.26, "s_electrons_gained_in_r²SCAN": 0.12, "initial-state_shift_in_r²SCAN_eV": 0.23, "of_which_the_change_from_the_perfect_film_eV": 0.4, "shift_with_the_hole_eV": {"r²SCAN": -0.47, "LAK": -0.55, "HSE06": -0.57}}, {"line": "In 3d of atom 15", "is": "a metal with a share of the trapped electrons", "neighbours": "O at 2.09, 2.17, 2.17 and 2.17 Å; nearest metal In at 2.87 Å", "from_the_defect_Å": 2.67, "in_the_perfect_film": "O at 2.05, 2.12, 2.14, 2.15 and 2.18 Å; nearest metal In at 3.16 Å", "moved_from_there_Å": 0.2, "s_electrons_gained_in_r²SCAN": 0.08, "initial-state_shift_in_r²SCAN_eV": 0.27, "of_which_the_change_from_the_perfect_film_eV": 0.51, "shift_with_the_hole_eV": {"r²SCAN": -0.37, "LAK": -0.46, "HSE06": -0.45}}], "other_atoms_within_4_Å": {"columns": "the atom (and its neighbours), its distance from the defect in Å, its initial-state shift in r²SCAN, and the change in that from the perfect film, in eV", "rows": ["O 98 (In2Zn) 1.56 -0.15 0.36", "Zn 67 (4 O) 2.51 0.07 0.07", "Zn 60 (4 O) 2.57 -0.13 -0.14", "O 143 (In2Zn2) 2.70 -0.09 -0.17", "In 3 (6 O) 2.72 -0.63 0.10", "Zn 71 (5 O, was 4 O) 2.80 -0.23 -0.11", "In 48 (5 O) 2.80 0.05 0.21", "O 127 (In2Zn) 2.90 -0.58 0.08", "O 131 (In3Zn) 3.12 0.00 -0.03", "O 155 (In3Zn) 3.41 0.06 0.06", "O 163 (In3) 3.42 -0.46 0.03", "In 38 (5 O) 3.56 -0.12 -0.03", "O 102 (In2Zn2) 3.60 -0.18 -0.14", "O 172 (In3Zn) 3.62 0.24 -0.08", "O 75 (In2Zn2) 3.74 0.57 -0.02", "In 34 (6 O) 3.86 0.00 0.10", "O 74 (In4) 3.87 0.10 0.00", "O 137 (In4) 3.88 0.23 0.20", "O 140 (In4) 3.91 0.17 0.05"]}, "initial-state_shifts_in_r²SCAN_of_the_cell's_101_O_other_than_a_hydroxyl's": {"mean_change_from_the_perfect_film_of_the_12_within_4_Å_eV": 0.03, "greatest_eV": {"here": 0.86, "at_the_same_sites_in_the_perfect_film": 0.92}, "number_over_+0.8_eV": {"here": 1, "at_the_same_sites_in_the_perfect_film": 1}}, "rough_addition_to_the_shifts_beside_the_defect_if_it_were_alone,_with_no_background_or_free_carriers,_as_a_point_charge_in_the_film's_calculated_static_permittivity_eV": -0.17, "mean_seconds_for_one_hole_on_16_vCPUs,_with_the_last_two_starting_from_r²SCAN's_orbitals": {"the start in PBEsol": 187, "r²SCAN": 268, "LAK": 448, "HSE06": 1982}, "run_times": ["r²SCAN ground state, with core levels and field gradients, in VASP, 2 runs (174 to 175 atoms): 416 to 475 s each on 16 vCPUs (AMD EPYC).", "single points with a core hole in r²SCAN, then LAK, then HSE06, in VASP, 3 runs (175 atoms): 2,740 to 3,155 s each on 16 vCPUs (AMD EPYC).", "LAK ground state, with core levels and field gradients, in VASP (175 atoms): 783 s on 16 vCPUs (AMD EPYC).", "HSE06 ground state, with core levels and field gradients, in VASP (175 atoms): 3,767 s on 16 vCPUs (AMD EPYC)."]}